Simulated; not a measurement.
{"reaction": "BiH2(SiMe3) → BiH + SiHMe3", "what": "Reductive elimination of H–SiMe3 from dihydrido(trimethylsilyl)bismuth, in the gas", "ligands": {"SiMe3": "trimethylsilyl"}, "about": "Each species is calculated as one uncharged molecule in vacuum, in its lowest form found, whatever its form in a real solid, liquid or vapour. Molecules are chosen to fill series, and some have never been made.", "series": ["Reductive elimination of H–SiMe3 from MH2(SiMe3), in the gas", "Reductive elimination of H–X from BiH2X, in the gas"], "method": {"program": "The DFT code, in Gaussian basis sets, with all electrons and scalar relativity (X2C).", "structures": "Shapes, conformers and spins were searched with the learned potential OrbMol-v2. The lowest few of each spin were then relaxed in PBE0-D3(BJ), which also gave the harmonic vibrations. That used x2c-TZVPPall on C and H, and the energies' basis on other atoms.", "energies": "Single points on those structures, each with a search for lower electronic states, in x2c-TZVPPall (quadruple zeta from K on) with added diffuse functions, and with no counterpoise correction. Open shells are unrestricted, and so is a singlet where that lowers it. Each species has the spin that is lowest in ωB97M-V, which is the main method. ωB97M(2) is a double hybrid.", "CCSD(T)": "On restricted Hartree–Fock orbitals, in x2c-TZVPPall, plus MP2's change on going to x2c-QZVPPall with added diffuse functions. Hf to Hg instead have cc-pwCVTZ-PP and cc-pwCVQZ-PP, with core potentials. The valence is correlated, with any shells just under it, and the rest is frozen. It isn't extrapolated to a complete basis.", "thermal_terms": "An ideal gas at 1 bar, of rigid rotors with PBE0-D3(BJ)'s unscaled harmonic vibrations. The entropy of modes under about 100 cm⁻¹ is damped by Grimme's formula. Only one conformer counts, so entropies and free energies of floppy molecules are rough. All the methods share these terms, and the spin–orbit shift.", "charges_and_bond_orders": "Intrinsic charges and spin populations come from the DFT code's own form of intrinsic atomic orbitals, and bond orders are Wiberg–Mayer indices in similar orbitals.", "spin_orbit_coupling": "Its shift is that of self-consistent two-component PBE0, in a triple-zeta basis with spin–orbit core potentials on heavy atoms. A light degenerate radical has its first-order lowering instead, and a free F, Cl or Br atom has its hydride's shift plus that lowering (an atom's from the DFT code's built-in PBE atom)."}, "check_against_measurements": "This reaction counts as unchecked, as the check had too few cases like it. On 16 measured enthalpies of reductive elimination (of H2, CH4, SiH4 or a halogen, mostly from groups 13 and 14), ωB97M-V is off by a mean of 11 kJ/mol (3.7%), and passes the marks that were set beforehand.", "check_of_the_search": "Of 139 random reactions that were searched again, with 2.5 times the effort and other random starts, 0 of 263 species and 2 of 32 saddles came out over 4 kJ/mol lower. The largest fall in a barrier was 41 kJ/mol (13%). The reaction enthalpies moved by a mean of 0.1 kJ/mol (0.04%). That leaves out 1 whose repeat hadn't ended.", "doubts": ["BiH has a degenerate ground state, whose spin–orbit lowering (about 30 kJ/mol to first order) is treated only roughly, and may be missed in part or wholly. Every method shares that error."], "products_less_reactants": {"enthalpy_at_298_K_kJ_per_mol": {"ωB97M-V": 37.8, "PBE0-D3(BJ)": 52.0, "r²SCAN-D4": 38.3, "ωB97M(2)": 41.2, "CCSD(T)": 38.7}, "agreement": "The 5 values agree on its sign. They span 14 kJ/mol, or 38% of ωB97M-V's.", "its_parts_kJ_per_mol": {"ωB97M-V electronic energy": 81.0, "spin–orbit shift": -42.0, "PBE0-D3(BJ) zero-point energy": -1.9, "heating to 298 K": 0.7}, "PBE0-D3(BJ)_entropy_at_298_K_J_per_mol_K": 122, "ωB97M-V_Gibbs_energy_at_1_bar_kJ_per_mol": {"298 K": 2, "500 K": -24, "700 K": -48}, "D3(BJ)_dispersion's_part_of_PBE0's_value_kJ_per_mol": 13.1}, "barrier": {"path": "One step, in the reactant's spin, in which a hydrogen moves from the centre to the ligand, which leaves. No other mechanism was searched, and one may be faster. No saddle in the product's spin was searched, nor the crossing to it, so the real rate may be higher or lower by powers of ten.", "no_result": "The learned potential OrbMol-v2 found a saddle point, but neither PBE0-D3(BJ) nor ωB97M-V gave one from it that joins these reactants and products. That doesn't show that there is none."}, "species": [{"species": "BiH2(SiMe3)", "name": "dihydrido(trimethylsilyl)bismuth", "formula": "C3H11BiSi", "spin": "singlet", "starts_relaxed": {"by the learned potential": 24, "by DFT, until clearly higher": 2}, "in_PBE0-D3(BJ)": {"bonds_to_the_centre": [{"ligand": "H", "count": 2, "distances_Å": {"Bi–H": 1.788}, "bond_order": 0.98, "relaxed_force_constant_N_per_m": 194, "ligand's_intrinsic_charge_e": -0.1}, {"ligand": "SiMe3", "count": 1, "distances_Å": {"Bi–Si": 2.669}, "bond_order": 0.93, "relaxed_force_constant_N_per_m": 119, "ligand's_intrinsic_charge_e": 0.09}], "angles_degrees": {"H–Bi–H": [90], "H–Bi–Si": [90]}, "centre's_charge_e": {"intrinsic": 0.11, "Bader": 0.44}, "dipole_moment_D": 1.46, "highest_filled_level_eV": -6.55, "orbital_gap_eV": 6.01, "zero_point_energy_kJ_per_mol": 324.3, "entropy_at_298_K_J_per_mol_K": 424, "strongest_harmonic_infrared_bands_[cm⁻¹,km/mol]": [[463, 39], [764, 27], [859, 337], [1269, 70], [1813, 410]], "atoms_Å": "Bi 0.000 0.000 0.000; H 0.100 0.214 1.772; H -0.048 1.773 -0.224; C 3.329 -1.571 0.480; Si 2.664 0.070 -0.143; C 3.349 1.471 0.895; C 3.150 0.309 -1.940; H 2.949 -2.406 -0.112; H 3.049 -1.740 1.521; H 4.421 -1.585 0.418; H 2.966 2.434 0.552; H 3.069 1.352 1.943; H 4.441 1.495 0.833; H 2.765 1.253 -2.331; H 4.239 0.324 -2.039; H 2.767 -0.498 -2.568"}}, {"species": "BiH", "name": "bismuth monohydride", "formula": "HBi", "spin": "triplet", "⟨S²⟩_in_ωB97M-V": 2.005, "spins_tried": ["singlet", "triplet"], "starts_relaxed": {"by the learned potential": 18, "by DFT, until clearly higher": 2}, "in_PBE0-D3(BJ)": {"bonds_to_the_centre": [{"ligand": "H", "count": 1, "distances_Å": {"Bi–H": 1.792}, "bond_order": 0.99, "relaxed_force_constant_N_per_m": 194, "ligand's_intrinsic_charge_e": -0.09}], "centre's_charge_e": {"intrinsic": 0.09, "Bader": 0.29}, "centre's_intrinsic_spin_population": 2.06, "dipole_moment_D": 0.66, "highest_filled_level_eV": -6.15, "orbital_gap_eV": 3.42, "zero_point_energy_kJ_per_mol": 10.8, "entropy_at_298_K_J_per_mol_K": 214, "strongest_harmonic_infrared_bands_[cm⁻¹,km/mol]": [[1811, 232]], "atoms_Å": "Bi 0.000 0.000 0.000; H -0.210 0.771 1.604"}}, {"species": "SiHMe3", "name": "trimethylsilane", "formula": "C3H10Si", "smiles": "C[SiH](C)C", "spin": "singlet"}], "run_times": ["search over shapes, conformers and spins, with the learned potential OrbMol-v2, 3 runs (2 to 16 atoms): 14 to 40 s each on 4 vCPUs (AMD EPYC).", "PBE0-D3(BJ) relaxations and vibrations, in the DFT code (16 atoms): 282 s on 8 vCPUs (AMD EPYC).", "single points in four functionals, with PBE0's charges and bond orders, in the DFT code (16 atoms): 114 s on 8 vCPUs (AMD EPYC).", "PBE0-D3(BJ) relaxations and vibrations, in the DFT code, 2 runs (2 to 14 atoms): 22 to 52 s each on 4 vCPUs (AMD EPYC).", "single points in four functionals, with PBE0's charges and bond orders, in the DFT code, 2 runs (2 to 14 atoms): 19 to 44 s each on 4 vCPUs (AMD EPYC).", "PBE0 single points without and with spin–orbit coupling, in the DFT code, 3 runs (2 to 16 atoms): 5 to 14 s each on 4 vCPUs (AMD EPYC).", "CCSD(T) in a triple-zeta basis, and MP2 in a quadruple-zeta one, in the DFT code, 2 runs (14 to 16 atoms): 29 to 78 s each on 16 vCPUs (AMD EPYC, Intel Xeon).", "CCSD(T) in a triple-zeta basis, and MP2 in a quadruple-zeta one, in the DFT code (2 atoms): 8 s on 4 vCPUs (AMD EPYC).", "search for the saddle point, with the learned potential OrbMol-v2 (16 atoms): 173 s on 4 vCPUs (AMD EPYC).", "PBE0-D3(BJ) saddle search and vibrations, in the DFT code (16 atoms): 471 s on 8 vCPUs (AMD EPYC).", "ωB97M-V saddle search, relaxations and vibrations, in the DFT code (16 atoms): 1,134 s on 16 vCPUs (AMD EPYC)."]}